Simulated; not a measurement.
{"formula": "Cr3Pt12Al", "space_group": "P4/mmm", "property": "magnetic ground state among collinear orders", "method": {"name": "r²SCAN", "program": "dft", "known_error": "On metals of V to Ni other than oxides and halides in our tests, it told rightly whether a magnet has a net moment or is an antiferromagnet in 82 of 96, made strong magnets' net moments 14% too large on average, and gave moments to 13 of 22 that have no magnetic order. Its competing phases and elements may have used any of our builds. Put on one zero, their energies agreed within 0.13 meV per atom in nine of ten, but about one magnetic run in fifty ended in another state."}, "notes": ["The moments are spins alone, and a site's is that within a sphere whose radius is about 0.4 of its atom's shortest bond.", "A label such as Cr1 counts that element's sites, in the structure's order.", "The values with spin–orbit coupling rest on a further run, with no atom moved and the spins started along c. All the others leave it out.", "The polarisation is averaged over about 0.1 eV.", "Moments that are too large can reverse the polarisation's sign, as they do in iron.", "r²SCAN puts the magnetic metals Cr, Fe and Co too low in energy beside many of their compounds, so one that has been made can seem unstable, most of all where that element is among its competing phases.", "In our tests r²SCAN made most magnetic metals' net moments too large, a few by over half. A weak moment can be several times too large, and even a large one may not be real."], "caution": "Some of these results are doubtful; see the notes after them.", "values": {"magnetic_order": "ferromagnetic", "kind_of_order_is_decided_in_this_method": false, "net_moment_μB_per_formula_unit": 8.85, "magnetisation_T": 0.44, "site_moments_μB": {"Cr1": 3.09, "Cr2": 3.11, "Pt1": -0.06, "Pt2": -0.07, "Pt3": -0.04, "Pt4": -0.06, "Pt5": -0.05}, "spin_polarisation_at_fermi_level_percent": 49, "with_spin_orbit": {"sizes_of_spin_moments_μB": {"Cr": 3.1}, "net_spin_moment_μB_per_formula_unit": 9.06}, "without_it_on_the_same_k_points": {"sizes_of_spin_moments_μB": {"Cr": 3.11}, "net_spin_moment_μB_per_formula_unit": 9.09}, "list_of_orders": [{"order": "parallel spins", "energy_meV_per_magnetic_atom": 0}, {"order": "spins opposed in none of the Cr1–Cr2 pairs at 3.88 Å, none of the Cr1–Cr1 pairs at 3.90 Å and all of the Cr2–Cr2 pairs at 7.81 Å", "energy_meV_per_magnetic_atom": 1.6}, {"order": "spins opposed in none of the Cr1–Cr2 pairs at 3.88 Å, 1/4 of the Cr1–Cr1 pairs at 3.90 Å and none of the Cr2–Cr2 pairs at 7.81 Å", "energy_meV_per_magnetic_atom": 2.2}, {"order": "spins opposed in all of the Cr1–Cr2 pairs at 3.88 Å, all of the Cr1–Cr1 pairs at 3.90 Å and none of the Cr2–Cr2 pairs at 7.81 Å", "energy_meV_per_magnetic_atom": 34}]}, "structure": {"cell": {"a": 3.897, "c": 15.572}, "sites": [["Cr", "1a", 0, 0, 0], ["Cr", "2g", 0, 0, 0.2491], ["Pt", "1c", 0.5, 0.5, 0], ["Pt", "1d", 0.5, 0.5, 0.5], ["Pt", "2h", 0.5, 0.5, 0.2507], ["Pt", "4i", 0, 0.5, 0.125], ["Pt", "4i", 0, 0.5, 0.3759], ["Al", "1b", 0, 0, 0.5]], "relaxed_in": "r²SCAN", "starting_structure": "a calculated one from the Alexandria database"}, "ground_state": {"method": "r²SCAN", "program": "dft", "energy_above_hull_meV_per_atom": 6}, "notes_on_the_results": {"notes": ["By their coarse meshes of k-points, the list's energies can be several meV off.", "The magnetic order is undecided, since the lowest states are too close to rank with confidence. One of them has opposed spins and no net moment, and the values are for another.", "This is the lowest state found from 15 collinear starts. The list's distances and energies, per Cr, are from rougher runs with fewer k-points, on the structure relaxed from parallel spins. With the two compared states relaxed and with the full k-points, the best other state (spins opposed in none of the Cr1–Cr2 pairs at 3.88 Å, 1/4 of Cr1–Cr1 at 3.90 Å and none of Cr2–Cr2 at 7.81 Å) lies within 0.1 meV per Cr of it. The list leaves out further states, from +21 up."]}}